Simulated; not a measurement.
{"material": "P-6m2 WC(11-20) on P6₃/mmc C(0001)", "family": "joints between two conductors", "design": {"substrate": "C P6_3/mmc", "film": "WC", "fit": 1}, "method": "One abrupt interface between two stoichiometric slabs in vacuum, at 0 K, with the film strained to the substrate. Indices are on the axes of each space group's standard setting. Each crystal was relaxed beforehand in r²SCAN+rVV10 in VASP. The learned potential PET-MAD ranked its faces and endings, and with D3 chose the arrangement, and but for magnetic metals and some other magnets set the film's thinning and inner displacements and each slab's far face, which DFT holds as they are. r²SCAN+rVV10 in our DFT code (PAW, 480 eV, dipole correction) relaxed up to 6 Å on each side of the interface, and the same atoms of each slab alone, for up to three pairs of endings. The values are those of the pair with the highest work of separation less the cost of its two cuts, which is the potential's less what the bare slabs gain in DFT.", "check_against_measurements": {"summary": "The works were compared with published values for 30 pairs. The 6 pairs of solid elements, whose values rest on estimated surface energies, were 0.27 J/m² off (root mean square), but the 24 of a metal on a carbide, nitride or boride, mostly measured as liquid drops and then raised by 28% (the median by which the solid metals' calculated surface energies exceed their liquids' measured surface tensions), were 1.3 J/m² too high on average, and their differences hardly beat predicting none (1.15 against 1.26 J/m²). The work functions of 41 faces, nearly all of elements, were 0.31 eV off, and 0.11 eV too low on average. Works between other compounds, and the distance, are unchecked. About a fifth of the library was added after this comparison: most of its magnets, ordered alloys and semimetals, every crystal of over 24 atoms, and those with Pr, Nd or a noble gas.", "properties": {"work of separation": {"bar": "missed, with an error in a change of 1.18 J/m², against a bar of 0.45 and 1.44 for predicting no change", "least_change_taken_as_resolved": "1.45 J/m²"}, "contact potential": {"bar": "missed, with an error in a change of 0.41 eV, against a bar of 0.30 and 0.82 for predicting no change", "least_change_taken_as_resolved": "0.45 eV"}}}, "warnings": ["Nothing tests how far the two crystals would react in time, or whether this interface could be grown. Other faces, endings or oxygen contents can give very different values."], "caution": "Some of these results are doubtful; see the notes after them.", "substrate": {"formula": "C", "space_group": "P6_3/mmc", "lattice_lengths_A": [2.456, 2.456, 6.64], "face": "(0001)", "cells_in_the_ending": 1, "outer_planes_before_relaxing": "C₂, C₂ at 3.3 Å", "bare_work_function_eV": 4.28}, "film": {"formula": "WC", "space_group": "P-6m2", "lattice_lengths_A": [2.905, 2.905, 2.833], "face": "(11-20)", "cells_in_the_ending": 1, "outer_planes_before_relaxing": "WC, WC at 1.5 Å, WC at 2.9 Å", "on_the_relaxed_bare_face": "each element's outermost atom lies at a depth of 0.0 Å for W and 0.0 Å for C", "note": "The lattice lengths are the unstrained crystal's, and the bare levels the strained film's.", "bare_work_function_eV": 4.74}, "fit": "3 cells of WC(11-20) on 8 of C(0001), with [1-100] along [11-20], in 41.8 Å² and 112 atoms; the film is strained by +0.1% and −2.4% in the plane and +0.7% along its normal", "values": {"work_of_separation_J_per_m2": 0.58, "shortest_distance_across_A": 2.61, "contact_potential_eV": 0.46}, "standard_errors": {"contact_potential_eV": 0.23}, "definitions": {"work_of_separation_J_per_m2": "The energy to part the interface into two relaxed slabs, with the film still strained.", "shortest_distance_across_A": "The shortest distance between an atom of the substrate and one of the film.", "contact_potential_eV": "The film's work function less the substrate's, on the bare faces that join.", "standard_errors": "Rough allowances for tied endings, a field in a slab, charge in r²SCAN's bands or a semimetal's gap on the k-mesh. They aren't statistical, and leave out the method's own error."}, "search": ["the learned potential PET-MAD, with D3's dispersion, relaxed 32 placings, and has a work of separation of 0.63 J/m² for this one", "C ends, before relaxing and in one cell of its face, in C₂, C₂ at 3.3 Å", "WC ends, before relaxing and in one cell of its face, in WC, WC at 1.5 Å, WC at 2.9 Å"], "other_endings": [], "bonding": "shortest distance across 2.61 Å (W–C, the film's atom first); contacts within 1.17 times their covalent radii and 0.7 Å of both atoms' shortest: W–C 9.6 per nm² at 2.61–2.71 Å", "structure": {"cell_A": [[4.912, 0.0, 0.0], [0.0, 8.508, 0.0], [0.0, 0.0, 38.4]], "symbols": "C C C C C C C C C C C C C C C C C C C C C C C C C C C C C C C C C C C C C C C C C C C C C C C C C C C C C C C C C C C C C C C C W C W C W C W C W C W C W C W C W C W C W C W C W C W C W C W C W C W C W C W C W C W C W C W C", "substrate_atoms": 64, "positions_from_the_learned_potential_A": [[4.89, 8.5, 7.68], [4.89, 1.41, 7.68], [4.91, 8.51, 11.19], [1.22, 0.71, 11.19], [4.91, 0.01, 14.67], [4.91, 1.43, 14.67], [4.88, 0.02, 18.13], [1.17, 0.74, 18.1], [2.44, 8.5, 7.68], [2.44, 1.41, 7.68], [2.45, 8.51, 11.19], [3.68, 0.71, 11.19], [2.45, 0.01, 14.67], [2.45, 1.43, 14.67], [2.4, 0.02, 18.19], [3.64, 0.72, 18.32], [1.21, 2.12, 7.68], [1.21, 3.54, 7.68], [1.22, 2.12, 11.19], [2.45, 2.83, 11.19], [1.22, 2.14, 14.67], [1.22, 3.56, 14.66], [1.17, 2.15, 18.1], [2.4, 2.87, 18.19], [4.89, 4.25, 7.68], [4.89, 5.67, 7.68], [4.91, 4.25, 11.19], [1.22, 4.96, 11.19], [4.91, 4.27, 14.66], [4.91, 5.68, 14.66], [4.88, 4.28, 18.06], [1.18, 4.98, 17.94], [3.66, 2.12, 7.68], [3.66, 3.54, 7.68], [3.68, 2.12, 11.19], [4.91, 2.83, 11.19], [3.68, 2.14, 14.67], [3.68, 3.56, 14.67], [3.65, 2.17, 18.33], [4.88, 2.87, 18.13], [2.44, 4.25, 7.68], [2.44, 5.67, 7.68], [2.45, 4.25, 11.19], [3.68, 4.96, 11.19], [2.45, 4.27, 14.66], [2.45, 5.69, 14.66], [2.4, 4.28, 18.03], [3.64, 4.99, 18.16], [1.21, 6.38, 7.68], [1.21, 7.79, 7.68], [1.22, 6.38, 11.19], [2.45, 7.09, 11.19], [1.22, 6.39, 14.66], [1.22, 7.81, 14.66], [1.18, 6.41, 17.94], [2.4, 7.12, 18.03], [3.66, 6.38, 7.68], [3.66, 7.79, 7.68], [3.68, 6.38, 11.19], [4.91, 7.09, 11.19], [3.68, 6.39, 14.66], [3.68, 7.81, 14.67], [3.64, 6.41, 18.16], [4.88, 7.12, 18.05], [0.52, 2.88, 30.72], [3.98, 4.29, 30.67], [3.07, 2.88, 29.39], [1.42, 4.29, 29.36], [0.61, 2.88, 27.88], [3.87, 4.3, 27.88], [3.06, 2.88, 26.43], [1.41, 4.3, 26.43], [0.6, 2.88, 24.96], [3.87, 4.3, 24.95], [3.06, 2.88, 23.49], [1.42, 4.29, 23.5], [0.6, 2.88, 22.02], [3.86, 4.29, 21.98], [2.96, 2.88, 20.6], [1.52, 4.3, 20.77], [0.52, 5.71, 30.72], [3.98, 7.13, 30.67], [3.07, 5.72, 29.39], [1.42, 7.13, 29.36], [0.61, 5.71, 27.88], [3.87, 7.13, 27.88], [3.06, 5.72, 26.43], [1.41, 7.13, 26.43], [0.6, 5.72, 24.95], [3.87, 7.13, 24.95], [3.06, 5.71, 23.48], [1.42, 7.13, 23.5], [0.61, 5.71, 22.0], [3.86, 7.13, 21.98], [2.99, 5.72, 20.6], [1.53, 7.12, 20.77], [0.52, 0.04, 30.72], [3.98, 1.46, 30.67], [3.07, 0.04, 29.39], [1.42, 1.46, 29.36], [0.61, 0.04, 27.88], [3.87, 1.46, 27.88], [3.06, 0.04, 26.43], [1.41, 1.46, 26.43], [0.6, 0.04, 24.96], [3.87, 1.46, 24.96], [3.06, 0.04, 23.49], [1.42, 1.46, 23.51], [0.6, 0.04, 22.02], [3.86, 1.46, 21.99], [2.96, 0.05, 20.6], [1.52, 1.46, 20.78]], "relaxed_positions_A": [[4.89, 8.5, 7.68], [4.89, 1.41, 7.68], [4.91, 8.51, 11.19], [1.22, 0.71, 11.19], [4.9, 0.03, 14.61], [4.9, 1.44, 14.61], [4.8, 0.02, 18.04], [1.1, 0.74, 18.02], [2.44, 8.5, 7.68], [2.44, 1.41, 7.68], [2.45, 8.51, 11.19], [3.68, 0.71, 11.19], [2.44, 0.03, 14.61], [2.44, 1.44, 14.61], [2.33, 0.02, 18.04], [3.56, 0.72, 18.17], [1.21, 2.12, 7.68], [1.21, 3.54, 7.68], [1.22, 2.12, 11.19], [2.45, 2.83, 11.19], [1.21, 2.15, 14.61], [1.21, 3.57, 14.59], [1.1, 2.15, 18.01], [2.33, 2.87, 18.03], [4.89, 4.25, 7.68], [4.89, 5.67, 7.68], [4.91, 4.25, 11.19], [1.22, 4.96, 11.19], [4.9, 4.28, 14.59], [4.9, 5.7, 14.58], [4.8, 4.28, 17.91], [1.11, 4.99, 17.8], [3.66, 2.12, 7.68], [3.66, 3.54, 7.68], [3.68, 2.12, 11.19], [4.91, 2.83, 11.19], [3.67, 2.15, 14.61], [3.67, 3.57, 14.6], [3.57, 2.17, 18.17], [4.8, 2.87, 18.03], [2.44, 4.25, 7.68], [2.44, 5.67, 7.68], [2.45, 4.25, 11.19], [3.68, 4.96, 11.19], [2.44, 4.28, 14.59], [2.44, 5.7, 14.58], [2.33, 4.28, 17.87], [3.56, 4.99, 17.91], [1.21, 6.38, 7.68], [1.21, 7.79, 7.68], [1.22, 6.38, 11.19], [2.45, 7.09, 11.19], [1.21, 6.41, 14.58], [1.21, 7.83, 14.6], [1.11, 6.41, 17.81], [2.33, 7.11, 17.88], [3.66, 6.38, 7.68], [3.66, 7.79, 7.68], [3.68, 6.38, 11.19], [4.91, 7.09, 11.19], [3.67, 6.41, 14.59], [3.67, 7.83, 14.6], [3.56, 6.41, 17.91], [4.8, 7.12, 17.92], [0.57, 2.88, 30.75], [4.03, 4.29, 30.7], [3.12, 2.88, 29.42], [1.47, 4.29, 29.39], [0.66, 2.88, 27.91], [3.92, 4.29, 27.91], [3.11, 2.88, 26.46], [1.46, 4.29, 26.46], [0.65, 2.88, 24.99], [3.92, 4.3, 25.0], [3.11, 2.88, 23.54], [1.47, 4.3, 23.54], [0.66, 2.88, 22.06], [3.92, 4.28, 22.05], [3.05, 2.87, 20.64], [1.59, 4.29, 20.79], [0.57, 5.71, 30.75], [4.03, 7.13, 30.7], [3.12, 5.71, 29.42], [1.47, 7.13, 29.39], [0.66, 5.71, 27.91], [3.92, 7.13, 27.91], [3.11, 5.71, 26.46], [1.46, 7.13, 26.46], [0.65, 5.71, 24.99], [3.92, 7.13, 25.0], [3.11, 5.71, 23.54], [1.47, 7.13, 23.54], [0.67, 5.71, 22.06], [3.92, 7.14, 22.05], [3.07, 5.71, 20.68], [1.59, 7.13, 20.79], [0.57, 0.04, 30.75], [4.03, 1.46, 30.7], [3.12, 0.04, 29.42], [1.47, 1.46, 29.39], [0.66, 0.04, 27.91], [3.92, 1.46, 27.91], [3.11, 0.04, 26.46], [1.46, 1.46, 26.46], [0.65, 0.04, 24.99], [3.92, 1.46, 25.0], [3.11, 0.04, 23.54], [1.47, 1.46, 23.54], [0.66, 0.04, 22.06], [3.91, 1.46, 22.06], [3.05, 0.05, 20.64], [1.59, 1.46, 20.78]], "largest_force_eV_per_A": 0.053}, "notes_on_the_results": {"warnings": ["C has few states at its Fermi level, which its faces, strain or doping can therefore move, and it's calculated without spin–orbit coupling. On this k-mesh its slab shows a gap of 0.45 eV, within which that level is unsure, and the standard errors allow half of it."]}, "run_times": ["structure search with the learned potential PET-MAD and D3 (112 atoms): 352 s on 16 vCPUs (Intel Xeon).", "r²SCAN+rVV10 relaxation of a slab in our DFT code, 3 runs (48 to 112 atoms): 33 to 299 s each on 16 vCPUs (Intel Xeon).", "r²SCAN+rVV10 single point of a slab in our DFT code (112 atoms): 209 s on 60 vCPUs (AMD EPYC).", "r²SCAN+rVV10 single point of a slab in our DFT code, 2 runs (48 to 64 atoms): 102 to 138 s each on 16 vCPUs (Intel Xeon)."]}